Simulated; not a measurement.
{"formula": "Li2ZnS2", "space_group": "P3m1", "property": "band gap", "method": {"name": "HSE06, without phonons or spin–orbit coupling, but for the values that name the coupling", "program": "dft", "known_error": "In our tests on 150 semiconductors to which it gave 1 to 4 eV, HSE06 missed the measured gap by 0.3 eV on average, and was up to about 1 eV too narrow in ionic ones."}, "values": {"band_gap_eV": 3.34, "gap_type": "direct", "valence_top_at": "Γ", "conduction_bottom_at": "Γ", "least_direct_gap_eV": 3.34, "band_gap_with_spin_orbit_eV": 3.33}, "structure": {"cell": {"a": 3.881, "c": 6.333}, "sites": [["Li", "1a", 0, 0, 0], ["Li", "1b", "1/3", "2/3", 0.2938], ["Zn", "1c", "2/3", "1/3", 0.7289], ["S", "1a", 0, 0, 0.6033], ["S", "1c", "2/3", "1/3", 0.1011]], "relaxed_in": "r²SCAN", "starting_structure": "a calculated one, made by putting other elements into a structure from the Materials Project or the Crystallography Open Database and relaxing it with the learned potential PET-OMat"}, "ground_state": {"method": "r²SCAN", "program": "dft", "energy_above_hull_meV_per_atom": 42, "band_gap_eV": 2.77, "magnetic_order": "none"}, "notes_on_the_results": {"notes": ["The gap with spin–orbit coupling is HSE06's, less the 0.01 eV that the coupling takes from the gap in r²SCAN on this structure."]}, "run_times": {"this_property": ["HSE06 single point (5 atoms, 144 k-points): 8 s on 16 vCPUs (Intel Xeon Platinum 8488C).", "r²SCAN+SOC single point with band energies (5 atoms, 144 k-points, with a search for the band edges over many further k-points): 15 s on 16 vCPUs (Intel Xeon).", "Together these used 6.1 vCPU-minutes.", "Of these, the runs added for a study of the band edges with spin–orbit coupling (methods run: r²SCAN+SOC) used 4.0 vCPU-minutes.", "A calculation may also rest on runs that weren't added for it."]}}